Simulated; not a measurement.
{"formula": "SmHoO2Se", "space_group": "P2_1/m", "property": "effective masses", "method": {"name": "r²SCAN without spin–orbit coupling or phonons, as the bare bands' conductivity masses, averaged over each edge's carriers at 300 K", "program": "Our DFT code and BoltzTraP2 26.3.1", "known_error": "We have no test with 4f electrons in the core, and in our tests against HSE06 with spin–orbit coupling, r²SCAN's mean masses were 8% off for the electrons of 12 semiconductors and 13% off for the holes of nine, which were mostly too light."}, "notes": ["A carrier's mass is the harmonic mean over directions.", "The distance to the next band is the least at one k-point, among the states within 0.1 eV of the edge.", "Real 4f levels, which are left out, can lie within the gap, and then take the place of a band edge.", "Coordinates of k are in the reciprocal axes of the conventional cell.", "The remaining notes are on the crystal's structure and ground state.", "Sm and Ho are calculated as trivalent, with their 4f electrons held in the core, so those moments and levels are left out. Their PAW files are pslibrary's, regenerated with an added f projector that was set by agreement with VASP.", "Sm's empty 4f level may really lie below the conduction band, and narrow the gap.", "The gap in r²SCAN is usually too narrow, unless a real 4f level lies inside it."], "caution": "Some of these results are doubtful; see the notes after them.", "values": {"electron_mass_mₑ": 0.7, "electron_masses_by_direction_mₑ": {"at 9° from [10−1]": 0.52, "along b": 0.76, "at 18° from [101]": 0.95}, "electron_density_of_states_mass_mₑ": 1.2, "effective_density_of_conduction_states_at_300_K_per_cm3": 3.2e+19, "conduction_bottom_at": "near k = (0.5, 0.43, −0.5)", "distance_to_the_next_conduction_band_eV": 0.0, "hole_mass_mₑ": 0.87, "hole_masses_by_direction_mₑ": {"along b": 0.34, "at 5° from [101]": 2.4, "at 4° from [10−1]": 15}, "hole_density_of_states_mass_mₑ": 2.4, "effective_density_of_valence_states_at_300_K_per_cm3": 9.6e+19, "valence_top_at": "zone-boundary point k = (0.5, 0, −0.5)", "distance_to_the_next_valence_band_eV": 0.1}, "structure": {"cell": {"a": 6.516, "b": 4.024, "c": 7.626, "beta": 107.74}, "sites": [["Sm", "2e", 0.1871, 0.25, 0.4268], ["Ho", "2e", 0.1731, 0.25, 0.9184], ["O", "2e", 0.9828, 0.25, 0.6274], ["O", "2e", 0.9855, 0.25, 0.1146], ["Se", "2e", 0.5471, 0.25, 0.2552]], "relaxed_in": "r²SCAN", "starting_structure": "a calculated one from the Alexandria database"}, "ground_state": {"method": "r²SCAN", "program": "our DFT code", "energy_above_hull_meV_per_atom": 9, "magnetic_order_without_4f_moments": "none"}, "notes_on_the_results": {"notes": ["HSE06 puts the valence top near k = (0.33, 0, −0.31), so the holes' masses may differ from these."]}, "run_times": {"this_property": ["Our DFT code, r²SCAN single point with band energies, 2 runs (10 atoms, 50 k-points): 10 s (bands at 1 k-point) and 21 s (bands at 84 k-points) on 4 vCPUs (Intel Xeon).", "Our DFT code, r²SCAN single point with band energies, 4 runs (10 atoms, 50 k-points): from 12 s (bands at 320 k-points) to 20 s (bands at 301 k-points) on 16 vCPUs (Intel Xeon), summing to 65 s.", "BoltzTraP2, band interpolation and Boltzmann transport (10 atoms, 5 bands, 601 irreducible k-points): 5 s on 4 vCPUs (AMD EPYC).", "Together these used 20 vCPU-minutes."]}}